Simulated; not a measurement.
{"formula": "KRuV2O8", "space_group": "C2/m", "property": "magnetic ground state among collinear orders", "method": {"name": "r²SCAN", "program": "dft", "known_error": "On insulators without a U in our tests, it told rightly whether a magnet has a net moment or is an antiferromagnet in 124 of 135, missed measured ordered moments by 0.4 μB on average, and gave an order to 9 of 22 that really have none. Its competing phases and elements may have used any of our builds. Put on one zero, their energies agreed within 0.13 meV per atom in nine of ten, but about one magnetic run in fifty ended in another state."}, "notes": ["The moments are spins alone, and a site's is that within a sphere whose radius is about 0.4 of its atom's shortest bond. That holds only a third to three quarters of a 4d or 5d ion's spin.", "A label such as O3 counts that element's sites, in the structure's order."], "caution": "Some of these results are doubtful; see the notes after them.", "values": {"magnetic_order": "antiferromagnetic", "kind_of_order_is_decided_in_this_method": true, "net_moment_μB_per_formula_unit": 0.0, "site_moments_μB": {"Ru": [1.48, -1.48], "O3": [0.09, -0.09], "O1": [0.08, -0.08]}, "list_of_orders": [{"order": "the ground state's order (spins opposed in half of the Ru–Ru pairs at 5.19 Å and all at 7.65 Å)", "energy_meV_per_magnetic_atom": -38}, {"order": "spins opposed in half of the Ru–Ru pairs at 5.19 Å and none at 7.65 Å", "energy_meV_per_magnetic_atom": -38}, {"order": "spins opposed in all of the Ru–Ru pairs at 5.19 Å and all at 7.65 Å", "energy_meV_per_magnetic_atom": -26}, {"order": "spins opposed in all of the Ru–Ru pairs at 5.19 Å and none at 7.65 Å", "energy_meV_per_magnetic_atom": -26}, {"order": "parallel spins", "energy_meV_per_magnetic_atom": 0}]}, "structure": {"cell": {"a": 8.744, "b": 5.592, "c": 7.65, "beta": 93.65}, "sites": [["K", "2a", 0, 0, 0], ["Ru", "2c", 0, 0, 0.5], ["V", "4i", 0.3698, 0, 0.7035], ["O", "4i", 0.2177, 0, 0.5489], ["O", "4i", 0.3137, 0, 0.9001], ["O", "8j", 0.0198, 0.2401, 0.3223]], "relaxed_in": "r²SCAN", "starting_structure": "a calculated one from the Alexandria database"}, "ground_state": {"method": "r²SCAN", "program": "dft", "energy_above_hull_meV_per_atom": 15}, "notes_on_the_results": {"notes": ["By their coarse meshes of k-points, the list's energies can be several meV off.", "The crystal's relaxation began in space group P-3m1 with 12 atoms in the primitive cell, and didn't keep that symmetry.", "Spins are opposed in half of the Ru–Ru pairs at 5.19 Å and in all at 5.59 Å. The spins form alternating (−1 1 1) layers, 4.1 Å apart.", "This is the lowest state found from 15 collinear starts. The list's distances and energies, per Ru, are from rougher runs with fewer k-points, on one structure close to the final one. With the two compared states relaxed and with the full k-points, this state lies 36 meV per Ru below parallel spins. The list leaves out further states.", "Parallel spins end 235 meV per Ru lower from a later start than from their first one, which may come from another structure, other moments or another filling of the orbitals.", "Without a U, the gap in r²SCAN of a compound with moments on an open d shell can be several times too narrow.", "The ground state leaves out spin–orbit coupling, which is strong on Ru, and can change or remove the moments, and with them the order and any gap."]}}